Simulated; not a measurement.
{"reaction": "ReBr3 → ReBr2 + Br", "what": "Loss of Br from rhenium tribromide as a radical, in the gas", "about": "Each species is calculated as one uncharged molecule in vacuum, in its lowest form found, whatever its form in a real solid, liquid or vapour. Molecules are chosen to fill series, and some have never been made.", "series": ["Loss of Br from MBr3 as a radical, in the gas", "Loss of X from ReX3 as a radical, in the gas", "Loss of Br from ReBrₙ as a radical, in the gas"], "method": {"program": "The DFT code, in Gaussian basis sets, with all electrons and scalar relativity (X2C).", "structures": "Shapes, conformers and spins were searched with the learned potential OrbMol-v2. The lowest few of each spin were then relaxed in PBE0-D3(BJ), which also gave the harmonic vibrations. That used x2c-TZVPPall on C and H, and the energies' basis on other atoms.", "energies": "Single points on those structures, each with a search for lower electronic states, in x2c-TZVPPall (quadruple zeta from K on) with added diffuse functions, and with no counterpoise correction. Open shells are unrestricted, and so is a singlet where that lowers it. Each species has the spin that is lowest in ωB97M-V, which is the main method. ωB97M(2) is a double hybrid. Its second-order term can fail badly for a partly filled d shell, above all in the first row.", "CCSD(T)": "On restricted Hartree–Fock orbitals, in x2c-TZVPPall, plus MP2's change on going to x2c-QZVPPall with added diffuse functions. Hf to Hg instead have cc-pwCVTZ-PP and cc-pwCVQZ-PP, with core potentials. The valence is correlated, with any shells just under it, and the rest is frozen. It isn't extrapolated to a complete basis.", "thermal_terms": "An ideal gas at 1 bar, of rigid rotors with PBE0-D3(BJ)'s unscaled harmonic vibrations. The entropy of modes under about 100 cm⁻¹ is damped by Grimme's formula. Only one conformer counts, so entropies and free energies of floppy molecules are rough. All the methods share these terms, and the spin–orbit shift.", "charges_and_bond_orders": "Intrinsic charges and spin populations come from the DFT code's own form of intrinsic atomic orbitals, and bond orders are Wiberg–Mayer indices in similar orbitals.", "spin_orbit_coupling": "Its shift is that of self-consistent two-component PBE0, in a triple-zeta basis with spin–orbit core potentials on heavy atoms. A light degenerate radical has its first-order lowering instead, and a free F, Cl or Br atom has its hydride's shift plus that lowering (an atom's from the DFT code's built-in PBE atom)."}, "check_against_measurements": "On 30 measured transition metals' bond enthalpies (nearly all to F, Cl or methyl, and none of them to Zr or Hf), ωB97M-V is off by a mean of 18 kJ/mol (4.8%), and passes the marks that were set beforehand. Its changes between like molecules are 23% off, and 47 of the 49 clear ones have the right sign. The other methods' mean errors are PBE0-D3(BJ) 3.7%, r²SCAN-D4 6.2%, ωB97M(2) 5.3%, CCSD(T) 3.8% on 25. CCSD(T)'s leaves out 1 case with a free Cu atom or opposed spins, withheld by a rule made after this check showed that such values can be far off.", "check_of_the_search": "Of 139 random reactions that were searched again, with 2.5 times the effort and other random starts, 0 of 263 species and 2 of 32 saddles came out over 4 kJ/mol lower. The largest fall in a barrier was 41 kJ/mol (13%). The reaction enthalpies moved by a mean of 0.1 kJ/mol (0.04%). That leaves out 1 whose repeat hadn't ended.", "products_less_reactants": {"enthalpy_at_298_K_kJ_per_mol": {"ωB97M-V": 249.6, "PBE0-D3(BJ)": 262.9, "r²SCAN-D4": 277.7, "ωB97M(2)": 263.2, "CCSD(T)": 250.2}, "agreement": "The 5 values agree on its sign. They span 28 kJ/mol, or 11% of ωB97M-V's.", "its_parts_kJ_per_mol": {"ωB97M-V electronic energy": 262.5, "spin–orbit shift": -12.6, "PBE0-D3(BJ) zero-point energy": -2.3, "heating to 298 K": 1.8}, "PBE0-D3(BJ)_entropy_at_298_K_J_per_mol_K": 107, "ωB97M-V_Gibbs_energy_at_1_bar_kJ_per_mol": {"298 K": 218, "500 K": 195, "700 K": 173}, "D3(BJ)_dispersion's_part_of_PBE0's_value_kJ_per_mol": 8.5}, "the_broken_bond_in_PBE0-D3(BJ)": {"ligand": "Br", "distances_Å": {"Re–Br": 2.383}, "bond_order": 0.97, "relaxed_force_constant_N_per_m": 208, "ligand's_intrinsic_charge_e": -0.29, "ligand's_Bader_charge_e": -0.4, "electronic_energy_to_part_the_unrelaxed_fragments_kJ_per_mol": 308, "their_relaxation_afterwards_kJ_per_mol": {"the rest": -33, "the ligand": 0}}, "ceilings_on_the_rate": {"method": "A rough ceiling, as no path was searched: the equilibrium constant, times the rate at which the two products would rejoin if every collision of hard spheres 5 Å across did so, and at most kT/h. A barrier to rejoining, a change of spin or the need to line up makes the real rate lower, perhaps by powers of ten. It's the forward rate alone, in the high-pressure limit, so a small molecule at a reactor's pressure can be far slower, and a surface far faster. The rates aren't checked against measurements, and an error of 10 kJ/mol changes one 8-fold at 300 °C. The methods share their entropies, whose error can be tenfold too, and isn't in the spread.", "200 °C": {"log10_of_the_rate_per_s": {"ωB97M-V": -12.2, "PBE0-D3(BJ)": -13.7, "r²SCAN-D4": -15.3, "ωB97M(2)": -13.7, "CCSD(T)": -12.3}, "spread_across_methods_in_powers_of_ten": 3.1, "in_ωB97M-V": {"set_by": "the products' parting", "ΔH_kJ_per_mol": 250, "log10_of_the_prefactor_of_exp(−ΔH/RT)_per_s": 15.4}}, "300 °C": {"log10_of_the_rate_per_s": {"ωB97M-V": -7.4, "PBE0-D3(BJ)": -8.6, "r²SCAN-D4": -10.0, "ωB97M(2)": -8.6, "CCSD(T)": -7.5}, "spread_across_methods_in_powers_of_ten": 2.6, "in_ωB97M-V": {"set_by": "the products' parting", "ΔH_kJ_per_mol": 250, "log10_of_the_prefactor_of_exp(−ΔH/RT)_per_s": 15.4}}, "400 °C": {"log10_of_the_rate_per_s": {"ωB97M-V": -4.0, "PBE0-D3(BJ)": -5.1, "r²SCAN-D4": -6.2, "ωB97M(2)": -5.1, "CCSD(T)": -4.1}, "spread_across_methods_in_powers_of_ten": 2.2, "in_ωB97M-V": {"set_by": "the products' parting", "ΔH_kJ_per_mol": 250, "log10_of_the_prefactor_of_exp(−ΔH/RT)_per_s": 15.4}}}, "species": [{"species": "ReBr3", "name": "rhenium tribromide", "formula": "Br3Re", "spin": "quintet", "⟨S²⟩_in_ωB97M-V": 6.024, "spins_tried": ["singlet", "triplet", "quintet"], "electronic_energies_of_other_low_spins_over_this_one_kJ_per_mol": {"triplet": {"ωB97M-V": 33.8, "PBE0-D3(BJ)": 42.6, "r²SCAN-D4": 33.1, "ωB97M(2)": 21.6}, "broken-symmetry singlet (a mixture of spins, with ⟨S²⟩ = 1.20 in ωB97M-V)": {"ωB97M-V": 66.7, "PBE0-D3(BJ)": 70.9, "r²SCAN-D4": 49.1, "ωB97M(2)": 54.8}}, "starts_relaxed": {"by the learned potential": 54, "by DFT, until clearly higher": 15}, "in_PBE0-D3(BJ)": {"bonds_to_the_centre": [{"ligand": "Br", "count": 3, "distances_Å": {"Re–Br": 2.383}, "bond_order": 0.97, "relaxed_force_constant_N_per_m": 208, "ligand's_intrinsic_charge_e": -0.29}], "angles_degrees": {"Br–Re–Br": [96, 132]}, "centre's_charge_e": {"intrinsic": 0.94, "Bader": 1.25}, "centre's_intrinsic_spin_population": 3.59, "dipole_moment_D": 0.76, "highest_filled_level_eV": -6.72, "orbital_gap_eV": 2.96, "zero_point_energy_kJ_per_mol": 5.8, "entropy_at_298_K_J_per_mol_K": 390, "strongest_harmonic_infrared_bands_[cm⁻¹,km/mol]": [[237, 1], [273, 19], [289, 58]], "atoms_Å": "Re 0.000 0.000 0.000; Br 1.245 -1.006 -1.765; Br 0.389 2.254 -0.669; Br -1.221 -0.930 1.821"}}, {"species": "ReBr2", "name": "rhenium dibromide", "formula": "Br2Re", "spin": "sextet", "⟨S²⟩_in_ωB97M-V": 8.762, "spins_tried": ["doublet", "quartet", "sextet"], "starts_relaxed": {"by the learned potential": 26, "by DFT, until clearly higher": 9}, "in_PBE0-D3(BJ)": {"bonds_to_the_centre": [{"ligand": "Br", "count": 2, "distances_Å": {"Re–Br": 2.416}, "bond_order": 0.8, "relaxed_force_constant_N_per_m": 220, "ligand's_intrinsic_charge_e": -0.45}], "angles_degrees": {"Br–Re–Br": [180]}, "centre's_charge_e": {"intrinsic": 0.89, "Bader": 1.04}, "centre's_intrinsic_spin_population": 4.72, "dipole_moment_D": 0.0, "highest_filled_level_eV": -7.07, "orbital_gap_eV": 3.43, "zero_point_energy_kJ_per_mol": 3.5, "entropy_at_298_K_J_per_mol_K": 323, "strongest_harmonic_infrared_bands_[cm⁻¹,km/mol]": [[281, 72]], "atoms_Å": "Re 0.000 0.000 0.000; Br -1.252 -2.020 -0.435; Br 1.252 2.020 0.435"}}, {"species": "Br", "name": "bromine atom", "formula": "Br", "smiles": "[Br]", "spin": "doublet", "⟨S²⟩_in_ωB97M-V": 0.752}], "run_times": ["search over shapes, conformers and spins, with the learned potential OrbMol-v2, 2 runs (3 to 4 atoms): 19 to 29 s each on 4 vCPUs (AMD EPYC).", "PBE0-D3(BJ) relaxations and vibrations, in the DFT code, 3 runs (1 to 4 atoms): 7 to 13,384 s each on 4 vCPUs (AMD EPYC, Intel Xeon).", "single points in four functionals, with PBE0's charges and bond orders, in the DFT code, 5 runs (1 to 4 atoms): 12 to 804 s each on 4 vCPUs (AMD EPYC, Intel Xeon).", "PBE0 single points without and with spin–orbit coupling, in the DFT code, 3 runs (2 to 4 atoms): 3 to 108 s each on 4 vCPUs (AMD EPYC).", "CCSD(T) in a triple-zeta basis, and MP2 in a quadruple-zeta one, in the DFT code (4 atoms): 406 s on 16 vCPUs (AMD EPYC).", "CCSD(T) in a triple-zeta basis, and MP2 in a quadruple-zeta one, in the DFT code (3 atoms): 56 s on 8 vCPUs (AMD EPYC).", "CCSD(T) in a triple-zeta basis, and MP2 in a quadruple-zeta one, in the DFT code (1 atoms): 4 s on 4 vCPUs (AMD EPYC).", "PBE0-D3(BJ) single points of the two unrelaxed fragments, in the DFT code (3 atoms): 11 s on 4 vCPUs (AMD EPYC)."]}